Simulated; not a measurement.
{"material": "ZrO2 with Gd on 6.25% of the cation sites and compensating vacancies on 1.56% of the O sites, as a (001) film at -1% biaxial strain", "wanted": "its permittivity, stiffness and piezoelectric constants", "series": ["Fluorite oxides with 2 Gd on cation sites and 1 anion vacancy, in a cell of 32 formula units, as a (001) film at -1% strain: the host changes", "ZrO2 with 2 X on cation sites and 1 anion vacancy, in a cell of 32 formula units, as a (001) film at -1% strain: the element X changes", "ZrO2 with 2 Gd on cation sites and 1 anion vacancy, in a cell of 32 formula units, as a (001) film: the strain changes"], "method": "Plane-wave PAW DFT in our DFT code, at 0 K, in a neutral periodic cell of 32 formula units, Zr30Gd2O63, with a smooth cutoff centred at 570 eV (510 in HSE06). Structures were searched with the learned potential PET-MAD, and relaxed on the forces of r²SCAN+rVV10. The cations are in one fixed quasi-random arrangement. Vacancies and guest anions are on the lowest sites that a search of each stress-free phase found. The search for the tetragonal phase leans against forms in which Hf and Zr lose their eighth bond, so such a form can lie lower. The film is a bulk cell with no surfaces, whose plane is held at this strain from the same composition's stress-free polar phase (positive is tensile). It can stretch and shear out of that plane. The other phases are clamped to that plane, each in the lowest of the orientations that fit it best. One that wasn't found may last in an orientation that fits less well. The 4f shell of Gd is held in the core. Values in r²SCAN, PBEsol and LDA are each relaxed again in that functional, on its own lattice. Gaps are between the last filled and the first empty level on four k-points that include Γ, after a search for lower electronic states, and HSE06's are on the r²SCAN+rVV10 structures. Optical permittivities and Born charges are by perturbation theory, on k-points that our DFT code refines. The ions' harmonic response, the stiffness and the Berry phases are by finite differences on the k-point (¼, ¼, ¼).", "definitions": "Permittivities are relative and at fixed strain, stiffnesses are at fixed field, and piezoelectric constants are the proper ones. All are those of one domain, with no part from moving walls, hopping defects or a change of phase. Axes 1, 2 and 3 are x, y and z, which lie along or near each cell's a, b and c. In the polar phase a is the long axis, and c points along the polarisation as counted from the fluorite structure. The tetragonal phase has a cell like the fluorite's, and its fourfold axis is that of its largest shift, which is usually a. d33f is along the normal of the film, with the plane across it clamped. A mean is a third of the trace. Stiffnesses are the slopes of the stress in the strained state, and C13 is that of σ3. The effective polar frequency is that at which one vibration with all the Born charges' strength would give the ions' part of the permittivity. The shifts are means along axis 3, for a field or a strain along it, and linearity is tested only there. Coordinations are Hoppe's effective ones.", "known_errors": ["Mean errors of r²SCAN+rVV10 against measurements at room temperature, with marks that were set beforehand: monoclinic and polar fluorites' static permittivity, 17% on 4 values (mark 25%); bulk yttria-stabilised zirconia's static permittivity, 21% on 4 values (mark 20%) and 44% on 1 change with doping, which misses; doped tetragonal and cubic films' static permittivity, 41% on 6 values (mark 25%), which misses; yttria-stabilised zirconia's optical permittivity, 9% on 1 value (mark 10%).", "For HfO2 and its alloys alone, the sizes were off by these amounts: static permittivity −31 to +145% (8 values).", "For ZrO2 and its alloys alone, the sizes were off by these amounts: static permittivity −11 to +27% (6 values); optical permittivity +9% (1 value).", "Laboratories differ by up to about half on these permittivities. Stiffnesses, piezoelectric constants, strained films and uncompensated vacancies weren't checked against measurements.", "Against denser k-meshes, in one or two doped cells, the semilocal permittivities, stiffnesses and e33 moved by 0.2% at most, and the shears' e by under 2%, but the one k-point splits tetragonal HfO2's two equal principal values by up to 6%.", "In 16 polar cells VASP, along our DFT code's patterns of shifts, differed on average by 2.9% in the ions' part of ε33, 3.7% in e33 and 0.6% in C33.", "In 3 doped hafnias, the standard deviation between two or three quasi-random arrangements was 0 to 2% in the monoclinic phase's mean static permittivity, 1 to 5% in the polar one's, 18 to 39% in the tetragonal one's and 7 to 43% in e33.", "In 5 doped zirconias, the standard deviation between two or three quasi-random arrangements was 0 to 1% in the monoclinic phase's mean static permittivity, 1 to 10% in the polar one's, 2 to 7% in the tetragonal one's and 3 to 32% in e33."], "doubts": ["Some of these results are doubtful; see the notes after them."], "phases": {"polar orthorhombic (Pca2₁)": {"mean_static_permittivity": {"r²SCAN+rVV10": 26.6, "r²SCAN": 26.7, "PBEsol": 27.7, "LDA": 39.2}, "static_permittivity_normal_to_the_film": {"r²SCAN+rVV10": 33.2, "r²SCAN": 32.4, "PBEsol": 33.4, "LDA": 67.2}, "static_permittivity_11_22_33": {"r²SCAN+rVV10": [20.6, 26.0, 33.2], "r²SCAN": [21.1, 26.7, 32.4], "PBEsol": [21.8, 27.8, 33.4], "LDA": [21.1, 29.2, 67.2]}, "mean_optical_permittivity": {"r²SCAN+rVV10": 4.98, "r²SCAN": 4.96, "PBEsol": 5.43, "LDA": 5.41}, "e33_C_per_m2": {"r²SCAN+rVV10": -0.84, "r²SCAN": -0.62, "PBEsol": -0.76, "LDA": 0.8}, "e31_C_per_m2": {"r²SCAN+rVV10": 0.1, "r²SCAN": -0.3, "PBEsol": 0.12, "LDA": 6.28}, "e32_C_per_m2": {"r²SCAN+rVV10": -1.74, "r²SCAN": -1.61, "PBEsol": -1.56, "LDA": -2.43}, "e15_C_per_m2": {"r²SCAN+rVV10": 0.08, "r²SCAN": 0.03, "PBEsol": 0.07, "LDA": 0.31}, "e24_C_per_m2": {"r²SCAN+rVV10": 0.97, "r²SCAN": 0.95, "PBEsol": 1.01, "LDA": 1.47}, "d33f_pm_per_V": {"r²SCAN+rVV10": -2.2, "r²SCAN": -1.64, "PBEsol": -2.06, "LDA": 2.01}, "C11_C22_C33_GPa": {"r²SCAN+rVV10": [376, 387, 401], "r²SCAN": [368, 386, 400], "PBEsol": [364, 375, 388], "LDA": [277, 401, 409]}, "C23_C13_C12_GPa": {"r²SCAN+rVV10": [143, 128, 173], "r²SCAN": [141, 121, 164], "PBEsol": [141, 128, 169], "LDA": [160, 112, 200]}, "C44_C55_C66_GPa": {"r²SCAN+rVV10": [74, 80, 118], "r²SCAN": [74, 77, 115], "PBEsol": [70, 76, 113], "LDA": [63, 72, 114]}, "gap_eV": {"r²SCAN+rVV10": 3.99, "r²SCAN": 4.03, "PBEsol": 3.53, "LDA": 3.63, "HSE06": 5.09}, "lattice_constants_A": {"r²SCAN+rVV10": [5.224, 5.037, 5.16], "r²SCAN": [5.239, 5.048, 5.172], "PBEsol": [5.21, 5.026, 5.147], "LDA": [5.164, 4.992, 5.11]}, "what_explains_them_in_r²SCAN+rVV10": {"angles_deg": [89.5, 89.6, 90.0], "volume_per_cation_site_A3": 33.94, "density_g_per_cm3": 6.206, "by_element": {"Gd": {"coordination": 6.9, "bond_A": 2.317, "bader_charge_e": 2.21, "mean_born_charge_e": 4.07, "shift_against_O_pm_per_MV_per_cm": 1.44, "shift_against_O_pm_per_percent_of_strain": -1.26}, "Zr": {"coordination": 6.6, "bond_A": 2.136, "bader_charge_e": 2.68, "mean_born_charge_e": 5.35, "shift_against_O_pm_per_MV_per_cm": 1.25, "shift_against_O_pm_per_percent_of_strain": -0.75}, "O": {"coordination": 3.4, "bond_A": 2.141, "bader_charge_e": -1.35, "mean_born_charge_e": -2.68}}, "mean_stress_in_the_plane_GPa": -4.5, "anions'_mean_polar_shift_A": 0.264, "vacancies'_and_guest_anions'_sites": [{"what": "anion vacancy", "bonded_sites": ["Zr", "Zr", "Zr"], "nearest_dopant_A": 4.4}], "effective_polar_frequency_per_cm": 290, "ions'_part_of_the_permittivity_33": {"linear": 28.2, "between fields of ±1 MV/cm": 28.9}, "with_the_ions_clamped": {"e33_C_per_m2": 0.63, "C33_GPa": 433}, "ions'_part_of_e33_C_per_m2": {"linear": -1.46, "between strains of ±0.5%": -1.47}}}, "tetragonal (P4₂/nmc)": {"orientation": "It has its fourfold axis in the film's plane.", "mean_static_permittivity": {"r²SCAN+rVV10": 39.7, "r²SCAN": 44.1, "PBEsol": 42.6, "LDA": 36.2}, "static_permittivity_normal_to_the_film": {"r²SCAN+rVV10": 50.9, "r²SCAN": 58.5, "PBEsol": 54.3, "LDA": 43.4}, "static_permittivity's_principal_values": {"r²SCAN+rVV10": [20.7, 45.3, 53.1], "r²SCAN": [20.6, 50.5, 61.3], "PBEsol": [22.2, 48.8, 56.7], "LDA": [22.6, 40.7, 45.4]}, "mean_optical_permittivity": {"r²SCAN+rVV10": 5.04, "r²SCAN": 5.01, "PBEsol": 5.5, "LDA": 5.51}, "gap_eV": {"r²SCAN+rVV10": 4.54, "r²SCAN": 4.56, "PBEsol": 3.99, "LDA": 3.95, "HSE06": 5.66}, "lattice_constants_A": {"r²SCAN+rVV10": [5.224, 5.037, 5.122], "r²SCAN": [5.239, 5.048, 5.135], "PBEsol": [5.21, 5.026, 5.107], "LDA": [5.164, 4.992, 5.064]}, "share_of_Hf_and_Zr_with_eight_bonds_of_those_that_vacancies_allow": {"r²SCAN+rVV10": 0.99, "r²SCAN": 0.99, "PBEsol": 0.99, "LDA": 0.99}, "what_explains_them_in_r²SCAN+rVV10": {"angles_deg": [90.4, 89.9, 90.0], "volume_per_cation_site_A3": 33.7, "density_g_per_cm3": 6.251, "by_element": {"Gd": {"coordination": 7.7, "bond_A": 2.339, "bader_charge_e": 2.22, "mean_born_charge_e": 4.07, "shift_against_O_pm_per_MV_per_cm": 1.49}, "Zr": {"coordination": 6.7, "bond_A": 2.152, "bader_charge_e": 2.69, "mean_born_charge_e": 5.42, "shift_against_O_pm_per_MV_per_cm": 1.82}, "O": {"coordination": 3.4, "bond_A": 2.161, "bader_charge_e": -1.35, "mean_born_charge_e": -2.71}}, "mean_stress_in_the_plane_GPa": -1.9, "anions'_mean_tetragonal_shift_along_a_b_c_A": [0.23, 0.0, 0.05], "vacancies'_and_guest_anions'_sites": [{"what": "anion vacancy", "bonded_sites": ["Zr", "Zr", "Zr", "Zr"], "nearest_dopant_A": 4.1}], "effective_polar_frequency_per_cm": 231, "ions'_part_of_the_permittivity_33": {"linear": 45.7, "between fields of ±1 MV/cm": 45.9}}}, "monoclinic (P2₁/c)": {"orientation": "It has its long axis (when stress-free) along the film's normal and its twofold axis in the film's plane.", "mean_static_permittivity": {"r²SCAN+rVV10": 18.9, "r²SCAN": 19.2, "PBEsol": 19.7, "LDA": 18.6}, "static_permittivity_normal_to_the_film": {"r²SCAN+rVV10": 16.2, "r²SCAN": 16.6, "PBEsol": 16.8, "LDA": 15.9}, "static_permittivity's_principal_values": {"r²SCAN+rVV10": [16.0, 19.9, 20.8], "r²SCAN": [16.3, 20.3, 21.1], "PBEsol": [16.6, 20.7, 21.7], "LDA": [15.8, 19.4, 20.6]}, "mean_optical_permittivity": {"r²SCAN+rVV10": 4.82, "r²SCAN": 4.79, "PBEsol": 5.23, "LDA": 5.23}, "gap_eV": {"r²SCAN+rVV10": 4.14, "r²SCAN": 4.19, "PBEsol": 3.7, "LDA": 3.65, "HSE06": 5.25}, "lattice_constants_A": {"r²SCAN+rVV10": [5.224, 5.037, 5.365], "r²SCAN": [5.239, 5.048, 5.395], "PBEsol": [5.21, 5.026, 5.367], "LDA": [5.164, 4.992, 5.32]}, "what_explains_them_in_r²SCAN+rVV10": {"angles_deg": [98.1, 90.1, 90.0], "volume_per_cation_site_A3": 34.94, "density_g_per_cm3": 6.029, "by_element": {"Gd": {"coordination": 6.8, "bond_A": 2.285, "bader_charge_e": 2.19, "mean_born_charge_e": 3.98, "shift_against_O_pm_per_MV_per_cm": 0.45}, "Zr": {"coordination": 6.5, "bond_A": 2.128, "bader_charge_e": 2.67, "mean_born_charge_e": 5.28, "shift_against_O_pm_per_MV_per_cm": 0.47}, "O": {"coordination": 3.4, "bond_A": 2.134, "bader_charge_e": -1.34, "mean_born_charge_e": -2.64}}, "mean_stress_in_the_plane_GPa": -5.5, "vacancies'_and_guest_anions'_sites": [{"what": "anion vacancy", "bonded_sites": ["Zr", "Zr", "Zr"], "nearest_dopant_A": 3.5}], "effective_polar_frequency_per_cm": 355, "ions'_part_of_the_permittivity_33": {"linear": 11.6, "between fields of ±1 MV/cm": 11.6}}}}, "changes": {"from": "ZrO2 with Gd on 6.25% of the cation sites and compensating vacancies on 1.56% of the O sites, as a (001) film at 0% biaxial strain", "the polar phase's static permittivity normal to the film": {"r²SCAN+rVV10": 1.8, "r²SCAN": 0.8, "PBEsol": 1.9, "LDA": 33.1, "methods_agree_on_the_sign": "yes"}, "the polar phase's e33, in C/m²": {"r²SCAN+rVV10": 0.4, "r²SCAN": 0.41, "PBEsol": 0.4, "LDA": 2.12, "methods_agree_on_the_sign": "yes"}, "the polar phase's d33 with its plane clamped, in pm/V": {"r²SCAN+rVV10": 1.12, "r²SCAN": 1.12, "PBEsol": 1.14, "LDA": 5.52, "methods_agree_on_the_sign": "yes"}, "the tetragonal phase's static permittivity normal to the film, with its fourfold axis in the film's plane": {"r²SCAN+rVV10": -10.4, "r²SCAN": -15.6, "PBEsol": -11.8, "LDA": -7.2, "methods_agree_on_the_sign": "yes"}, "the monoclinic phase's static permittivity normal to the film, with its long axis (when stress-free) along the film's normal and its twofold axis in the film's plane": {"r²SCAN+rVV10": -0.3, "r²SCAN": -0.3, "PBEsol": -0.3, "LDA": -0.2, "methods_agree_on_the_sign": "too close to tell"}}, "r²SCAN+rVV10_structure_of_the_polar_phase": {"cell_A": [[10.448, 0.0, 0.0], [0.0, 10.074, 0.0], [0.07, 0.083, 10.32]], "fractional_positions": {"Gd": "0.9936 0.9924 0.9880; 0.7635 0.4941 0.7500", "Zr": "0.9826 0.9945 0.4961; 0.9988 0.7624 0.7377; 0.0143 0.7595 0.2472; 0.9876 0.4921 0.0028; 0.9853 0.4891 0.4978; 0.0141 0.2584 0.7484; 0.0155 0.2608 0.2492; 0.7594 0.9938 0.7449; 0.7678 0.9922 0.2470; 0.7312 0.7619 0.0036; 0.7316 0.7601 0.4979; 0.7657 0.4927 0.2486; 0.7360 0.2609 0.0027; 0.7331 0.2575 0.4963; 0.4855 0.9963 0.0022; 0.4825 0.9894 0.5027; 0.5125 0.7608 0.7574; 0.5160 0.7590 0.2545; 0.4857 0.4941 0.0018; 0.4881 0.4903 0.5005; 0.5184 0.2541 0.7523; 0.5159 0.2587 0.2501; 0.2631 0.9863 0.7507; 0.2661 0.9922 0.2541; 0.2467 0.7609 0.0147; 0.2331 0.7570 0.5015; 0.2718 0.4733 0.7412; 0.2664 0.4917 0.2561; 0.2343 0.2608 0.0052; 0.2337 0.2527 0.4968", "O": "0.8551 0.8503 0.8640; 0.8767 0.8578 0.6164; 0.8666 0.8548 0.3718; 0.8803 0.8497 0.1250; 0.9537 0.5938 0.8267; 0.8300 0.6005 0.5624; 0.9359 0.5891 0.3159; 0.8185 0.5905 0.0668; 0.8781 0.3455 0.8796; 0.8869 0.3504 0.6178; 0.8652 0.3582 0.3736; 0.8829 0.3585 0.1273; 0.9320 0.0827 0.7914; 0.8100 0.0861 0.5590; 0.9338 0.0911 0.3180; 0.8138 0.0942 0.0722; 0.6133 0.9002 0.8754; 0.6270 0.8893 0.6266; 0.6154 0.8948 0.3762; 0.6319 0.8967 0.1262; 0.6566 0.6571 0.8430; 0.5730 0.6501 0.5858; 0.6822 0.6588 0.3252; 0.5668 0.6578 0.0825; 0.6088 0.3893 0.8789; 0.6283 0.3851 0.6183; 0.6163 0.3946 0.3714; 0.6337 0.3968 0.1248; 0.6849 0.1610 0.8222; 0.5661 0.1523 0.5740; 0.6821 0.1603 0.3175; 0.5650 0.1629 0.0712; 0.3673 0.8612 0.8814; 0.3780 0.8508 0.6277; 0.3656 0.8553 0.3774; 0.3874 0.8587 0.1292; 0.3895 0.6085 0.8363; 0.3217 0.5883 0.5744; 0.4328 0.5928 0.3290; 0.3219 0.5936 0.0849; 0.3694 0.3520 0.8720; 0.3821 0.3511 0.6257; 0.3679 0.3547 0.3760; 0.3848 0.3584 0.1243; 0.4289 0.0895 0.8196; 0.3144 0.0870 0.5746; 0.4322 0.0915 0.3256; 0.3178 0.0926 0.0755; 0.1288 0.8456 0.8629; 0.1277 0.8949 0.6209; 0.1155 0.8922 0.3741; 0.1430 0.8904 0.1280; 0.0797 0.6478 0.5892; 0.1810 0.6566 0.3291; 0.0756 0.6588 0.0690; 0.1265 0.4000 0.8726; 0.1344 0.3869 0.6224; 0.1175 0.3924 0.3749; 0.1363 0.4011 0.1267; 0.1719 0.1439 0.8353; 0.0664 0.1586 0.5671; 0.1830 0.1584 0.3230; 0.0710 0.1721 0.0784"}}, "notes_on_the_results": {"doubts": ["The methods disagree widely on the polar phase's e33, in C/m²: from -0.84 to 0.8."]}, "run_times": ["one phase's search with PET-MAD, and its r²SCAN+rVV10 relaxations in our DFT code, 3 runs (95 atoms): 786 to 901 s each on 4 vCPUs (AMD EPYC).", "one phase's search with PET-MAD, and its r²SCAN+rVV10 relaxations in our DFT code, 3 runs (95 atoms): 979 to 1,128 s each on 8 vCPUs (AMD EPYC).", "one phase's r²SCAN+rVV10 relaxations in our DFT code as a clamped film, with starts and steps from PET-MAD, 3 runs (95 atoms): 166 to 911 s each on 8 vCPUs (AMD EPYC, AMD EPYC 9755).", "r²SCAN+rVV10 relaxations and responses to fields and strains, for 3 phases, in our DFT code (95 atoms): 2,499 s on 16 vCPUs (AMD EPYC).", "the phases relaxed again in r²SCAN, in our DFT code, with steps from PET-MAD (95 atoms): 302 s on 8 vCPUs (Intel Xeon).", "r²SCAN relaxations and responses to fields and strains, for 3 phases, in our DFT code (95 atoms): 2,540 s on 16 vCPUs (AMD EPYC 9755).", "the phases relaxed again in PBEsol, in our DFT code, with steps from PET-MAD (95 atoms): 209 s on 8 vCPUs (Intel Xeon).", "PBEsol relaxations and responses to fields and strains, for 3 phases, in our DFT code (95 atoms): 1,866 s on 16 vCPUs (AMD EPYC 9755).", "the phases relaxed again in LDA, in our DFT code, with steps from PET-MAD (95 atoms): 146 s on 8 vCPUs (AMD EPYC).", "LDA relaxations and responses to fields and strains, for 3 phases, in our DFT code (95 atoms): 1,332 s on 16 vCPUs (Intel Xeon 6975P-C).", "HSE06 single points in our DFT code, with a search for lower electronic states (95 atoms): 25 s on one H100."]}